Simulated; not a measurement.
{"formula": "Cu2CdSnS4", "space_group": "I-42m", "property": "doping limits", "method": {"name": "r²SCAN supercells of the charged native defects, at one k-point, corrected for their size, and set against HSE06's band edges, with the energies of some that come near setting a limit from a larger supercell of 128 atoms", "program": "VASP 6.6.1, with our DFT code for the band edges and the permittivity, and pydefect 0.10.1 for the correction", "known_error": "Where two crystals' limits differed by 0.75 eV or more, the one with the lower value had reached the higher measured carrier density in 26 of 26 p-type pairs, mostly against three oxides, and 36 of 47 n-type ones, and in wide gaps the limits can be too hopeful by 0.7 eV or more."}, "notes": ["The limits are from vacancies of Cu, Cd, Sn and S; interstitial Cu, Cd, Sn and S; the antisites S on Cu, S on Cd, S on Sn, Cu on S, Cd on S, Cd on Cu, Sn on Cu, Sn on Cd, Cu on Cd, Cu on Sn, Cd on Sn and Sn on S. Net charges are in brackets, with any spin. With its electrons paired, each is taken at its usual charges, or, if it has none, at growing charges of both signs, up to one that is too great for it, and beyond 4 only as far as its ions' full charges lead. Unpaired electrons are tried where one of those states has a level for them. A listed state needn't be the defect's stable one anywhere in the gap, and at a high charge may include carriers that the host traps beside it. The supercell has 48 atoms, and its images lie 10.4 Å apart. There, at one mean-value k-point, away from Γ, VASP relaxed 91 defect structures with PBEsol, and then, with r²SCAN, each defect's best at each charge that it held. A relaxation stops, often at its first step in the second functional, once it is predicted to gain under 4 meV more in the first or 8 meV in the second, and that gain is counted. One that runs out of steps may have up to 50 meV left. The size correction (after Kumagai and Oba) uses a static permittivity of 11.6 to 11.7 by axis, from our DFT code's perturbation theory with r²SCAN. That functional gives this crystal a direct gap of only 0.29 eV, so the permittivity is a rough one, from a coarse k-mesh that avoids the points of high symmetry.", "A limit is the Fermi level at which the first of these native defects costs nothing, and says nothing of whether a dopant dissolves or is shallow.", "The remaining notes are on the crystal's structure and ground state.", "r²SCAN puts Cu's and Ag's filled d levels too high, so such a compound's gap is typically 0.6 to 1.1 eV too narrow, and can close."], "caution": "Some of these results are doubtful; see the notes after them.", "structure": {"cell": {"a": 5.582, "c": 10.882}, "sites": [["Cu", "4d", 0, 0.5, 0.25], ["Cd", "2a", 0, 0, 0], ["Sn", "2b", 0, 0, 0.5], ["S", "8i", 0.2416, 0.2416, 0.3603]], "relaxed_in": "r²SCAN", "starting_structure": "a calculated one from the Materials Project"}, "values": {"host_band_gap_eV": 1.06, "p_type_limit_above_valence_band_eV": 0.2, "n_type_limit_below_conduction_band_eV": 0.22, "growth_for_these_limits": "the best for each doping"}, "ground_state": {"method": "r²SCAN", "program": "our DFT code", "energy_above_hull_meV_per_atom": 6, "magnetic_order": "none"}, "notes_on_the_results": {"notes": ["Aligned by the mean electrostatic potential, HSE06's valence-band top lies 0.64 eV below r²SCAN's, and its conduction-band bottom 0.13 eV above r²SCAN's, whose gap is 0.30 eV with the supercell's settings. These values leave out spin–orbit coupling, which narrows the ground state's gap by 0.03 eV. The chemical potentials are bounded by the crystal's competing phases, calculated in our DFT code with r²SCAN at 0 K. Any lower form of its own formula is ignored. These energies put the crystal 6 meV per atom above its competing phases of other formulas, which is within the functional's error, so it is taken as level with them, which narrows the chemical potentials' range or fixes them.", "With r²SCAN, VASP also relaxed the defects that come within 0.2 eV of setting a limit in a larger supercell, of 128 atoms whose images lie 15.6 Å apart, and corrected them likewise. That changed their energies by 0.00 eV for Cd on Cu (+), 0.00 eV for Sn on Cd (2+), −0.03 eV for Cu on Cd (−) and +0.01 eV for the Cu vacancy (−). The results include those changes, while the structures and the other defects' energies are the first cell's. The first cell alone gave a p-type limit of 0.21 eV and an n-type limit of 0.19 eV. In our tests, doubling the cell once more moved such defects' pinning levels by 0.03 eV on average, either way, and by 0.16 at most.", "p-type limit: 0.20 eV, counted from the valence-band top into the gap. With the Fermi level there, Cd on Cu (+) costs nothing. By HSE06's edges that is too near the edge to tell whether p-type doping is hindered. This is with chemical potentials, counted from the elements at 0 K, of −0.33 eV for Cu, −1.11 eV for Cd, −0.47 eV for Sn and −0.50 eV for S, in equilibrium with solid CdS from the Materials Project, solid SnS from the Materials Project, solid Cu₃SnS₄ from Alexandria and solid Sn₂S₃ from the Materials Project. The limit depends on how stable solid Cu₃SnS₄ really is, for which only a predicted structure was used.", "In that growth, with the Fermi level at the valence-band top, the formation energies, in the order in which the donors would pin it, are −0.20 eV for Cd on Cu (+), −0.04 eV for Sn on Cd (2+), 0.69 eV for Sn on Cu (3+), 0.74 eV for Sn on Cu (2+, spin 1/2), 0.38 eV for Sn on Cd (+, spin 1/2), 0.84 eV for interstitial Cu (+), 1.79 eV for Cd on S (2+), 1.90 eV for interstitial Cd (2+), 1.98 eV for interstitial Sn (2+), 1.01 eV for Sn on Cu (+), 1.82 eV for Cu on S (+), 2.27 eV for Cd on S (+, spin 1/2), 2.51 eV for S on Cu (+), 2.77 eV for interstitial Cd (+, spin 1/2) and 2.96 eV for interstitial Sn (+, spin 1/2). Cd on Cu (+) has 4 S at 2.52 Å, where Cu had 4 S at 2.31 Å.", "n-type limit: 0.22 eV, counted from the conduction-band bottom into the gap. With the Fermi level there, Cu on Cd (−) costs nothing. By HSE06's edges that is too near the edge to tell whether n-type doping is hindered. This is in the same growth.", "In that growth, with the Fermi level at the conduction-band bottom, the formation energies, in the order in which the acceptors would pin it, are −0.22 eV for Cu on Cd (−), 0.01 eV for the Cu vacancy (−), 0.41 eV for the Cd vacancy (2−), 0.77 eV for Cd on Sn (2−), 1.05 eV for Cu on Sn (2−, spin 1/2), 1.77 eV for Cu on Sn (3−), 4.00 eV for the Sn vacancy (4−), 3.14 eV for the Sn vacancy (3−, spin 1/2), 1.13 eV for the Cd vacancy (−, spin 1/2), 5.12 eV for Cu on S (4−, spin 1/2), 3.88 eV for Cu on S (3−), 1.38 eV for Cd on Sn (−, spin 1/2), 6.20 eV for Cd on S (4−), 3.10 eV for interstitial S (2−), 3.27 eV for Cu on S (2−, spin 1/2), 3.72 eV for Cd on S (2−), 3.79 eV for Sn on S (2−), 2.76 eV for interstitial S (−, spin 1/2), 2.85 eV for Cu on S (−), 2.86 eV for Sn on S (−, spin 1/2) and 4.08 eV for Cd on S (−, spin 1/2). Where a defect costs more at a greater charge, by these energies it never takes that charge with the Fermi level in the gap. For Cd on S (3−) there is only a rough estimate from PBEsol, by which it would pin the Fermi level later. Cu on Cd (−) has 4 S at 2.34 Å, where Cd had 4 S at 2.54 Å.", "The S vacancy (2+), the S vacancy (+), interstitial Sn (4+), interstitial Sn (3+), S on Cu (3+), S on Cu (2+), S on Cd (4+), S on Cd (2+), S on Cd (3+), S on Cd (+), S on Sn (2+), S on Sn (+), Cu on S (3+), Cu on S (2+), Cd on S (4+) and Cd on S (3+) are left out, since each doesn't hold that charge here, and takes electrons from the valence band or from distant atoms. The S vacancy (2−) and the S vacancy (−) are left out, since each doesn't hold that charge here, and gives electrons to the conduction band or to distant atoms. Whether a defect holds a charge was tested only in PBEsol or r²SCAN, so a state that is left out might be held with the Fermi level between r²SCAN's band edge and HSE06's. The p-type limit lies beyond r²SCAN's own band edge, so such a state could pin the Fermi level sooner. A hole or an electron in a wide orbital that is made of a band's own states is taken to move with that band's edge from r²SCAN to HSE06. The formation energies above include that change, which is 0.64 eV for the Cd vacancy (−, spin 1/2), 0.13 eV for Cu on S (4−, spin 1/2), 0.25 eV for Cd on S (4−), 0.64 eV for Cd on S (−, spin 1/2) and 0.64 eV for Cd on Sn (−, spin 1/2)."]}, "run_times": {"this_property": ["Our DFT code, HSE06 single point with band energies (8 atoms, 5×5×5 k-mesh, bands at 2 k-points): 56 s on 16 vCPUs (AMD EPYC).", "Our DFT code, r²SCAN single point with band energies (8 atoms, 147 k-points, bands at 4 k-points): 10 s on 4 vCPUs (AMD EPYC).", "Our DFT code, r²SCAN DFPT permittivity and Born charges with their ground state (8 atoms, 75 k-points): 9.0 min on 4 vCPUs (AMD EPYC).", "Our DFT code, r²SCAN DFPT Γ-point phonons with their ground state (8 atoms, 75 k-points): 8.0 min on 16 vCPUs (AMD EPYC).", "pydefect, finite-size charge corrections, 133 runs: 2 to 4 s each on 4 vCPUs, summing to 5.1 min.", "Its runs, timed or not, include those on the perfect crystal, and any on an element, but not those behind its hull of competing phases."]}}